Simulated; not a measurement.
{"formula": "Tl2UCl5F", "space_group": "Cm", "property": "effective masses", "method": {"name": "r²SCAN+rVV10 without spin–orbit coupling or phonons, as the bare bands' conductivity masses, averaged over each edge's carriers at 300 K", "program": "The DFT code and BoltzTraP2 26.3.1"}, "notes": ["A carrier's mass is the harmonic mean over directions.", "The distance to the next band is the least at one k-point, among the states within 0.1 eV of the edge.", "A density-of-states mass is that of one band with both spins which would hold as many carriers.", "The moments are held in their order, which a real crystal may have lost at 300 K. Another order, even of nearly the same energy, can halve or double a heavy mass.", "Values are capped at 50 mₑ. A heavier mass is only rough, and the interpolation's noise can make it far too light.", "In reality an actinide's 5f bands are much changed by spin–orbit coupling and by correlation, which are left out, so the figures for any edge that is made of them are only a rough guide.", "Coordinates of k are in the reciprocal axes of the conventional cell.", "The remaining notes are on the crystal's structure and ground state.", "The ground state's moments on uranium are the spins alone, without the orbital moments that spin–orbit coupling brings. The real moments on uranium, and their order, may be quite different, or they may vanish.", "r²SCAN puts the filled 5f levels of uranium too high and the empty ones too low, so the real gap may be much wider than r²SCAN's, as it was by 1.5 to 2 eV in our tests of three dioxides.", "With spin–orbit coupling a gap in r²SCAN+rVV10 is usually too narrow, so it needn't be nearer the real one than the gap without.", "r²SCAN+rVV10 can choose the wrong magnetic order, or give one to a crystal that really has none."], "caution": "Some of these results are doubtful; see the notes after them.", "values": {"electron_mass_mₑ": 18, "electron_masses_by_direction_mₑ": {"along b": 13, "at 2° from c": 16, "at 2° from the normal to the bc plane": 35}, "electron_density_of_states_mass_mₑ": 9.3, "effective_density_of_conduction_states_at_300_K_per_cm3": 7.1e+20, "conduction_bottom_at": "zone-boundary point k = (0.5, 0.5, 0)", "distance_to_the_next_conduction_band_of_its_spin_eV": 0.0, "distance_to_the_conduction_bottom_of_the_other_spin_eV": 0.65, "hole_mass_mₑ": 29, "hole_masses_by_direction_mₑ": {"along b": 15, "at 19° from the normal to the bc plane": 39, "at 19° from c": "over 50"}, "hole_density_of_states_mass_mₑ": 8.6, "effective_density_of_valence_states_at_300_K_per_cm3": 6.4e+20, "valence_top_at": "zone-boundary point k = (0, 0, 0.5)", "distance_to_the_next_valence_band_of_its_spin_eV": 0.09, "distance_to_the_valence_top_of_the_other_spin_eV": 2.08}, "structure": {"cell": {"a": 11.915, "b": 7.25, "c": 7.444, "beta": 128.38}, "sites": [["Tl", "2a", 0, 0, 0], ["Tl", "2a", 0.492, 0, 0.4707], ["U", "2a", 0.2423, 0, 0.7157], ["Cl", "2a", 0.5126, 0, 0.0585], ["Cl", "4b", 0.2117, 0.2528, 0.9391], ["Cl", "4b", 0.2951, 0.2546, 0.5201], ["F", "2a", 0.0297, 0, 0.4236]], "relaxed_in": "r²SCAN+rVV10", "starting_structure": "a calculated one from the Alexandria database"}, "ground_state": {"method": "r²SCAN+rVV10", "program": "dft", "energy_above_hull_meV_per_atom": 39, "magnetic_order": "ferromagnetic", "kind_of_order_is_decided_in_this_method": false}, "notes_on_the_results": {"notes": ["Holes, whose edge lies at the zone-boundary point k = (0, 0, 0.5): 15.4 mₑ along b, 38.7 at 19° from the normal to the bc plane and 82 at 19° from c, with a harmonic mean of 29.2. Their density-of-states mass, that of one band with both spins which would hold as many carriers as all their valleys do, is 8.64 mₑ. At the edge's own wavevector, the next band of its spin lies 0.19 eV lower. Among the states within 0.1 eV of the edge, that vertical distance falls to about 0.09 eV. The other spin's edge lies about 2.08 eV lower.", "HSE06 puts the conduction bottom at zone-boundary point k = (1, 0, 0), so the electrons' masses may differ from these.", "The gap of these bands, 1.23 eV, is well under HSE06's, 3.37, so their edges may be other states than the real ones, or have other shapes.", "The remaining notes are on the crystal's structure and ground state.", "The crystal's relaxation began in space group I4mm with 9 atoms in the primitive cell, and didn't keep that symmetry.", "A partly filled 5f shell has several states in r²SCAN, and a calculation can end in one that is up to 0.1 eV per atom above the lowest, with another gap and another ranking of the magnetic orders. An order of the 5f electrons can distort a crystal far more here than it really does: in our tests it strained a cubic one by 3.5%. In our tests against measurement, r²SCAN bound uranium's fluorides and chlorides too strongly, by 0.06 to 0.24 eV per atom, and most at its highest valences.", "The magnetic order is undecided, since the lowest states are too close to rank with confidence."], "on_the_method": {"known_error": "We have no test on magnets or on bands as narrow as its electrons' and holes', whose masses depend strongly on the functional, and whose real carriers often hop as small polarons."}}, "run_times": {"this_property": ["r²SCAN+rVV10 single point with band energies, 4 runs (9 atoms, 144 k-points, spin-polarised): from 33 s (bands at 57 k-points) to 2.2 min (bands at 320 k-points) on 16 vCPUs (Intel Xeon), summing to 4.7 min.", "BoltzTraP2, band interpolation and Boltzmann transport (9 atoms, 5 bands, 195 irreducible k-points): 5 s on 4 vCPUs (AMD EPYC).", "Together these used 76 vCPU-minutes."]}}